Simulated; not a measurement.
{"formula": "Gd2FeCo2", "space_group": "Immm", "property": "orbital make-up of the electronic states", "method": {"name": "r²SCAN, with Löwdin's projections of the states", "program": "our DFT code", "known_error": "In our tests on 61 crystals, our DFT code and VASP agreed within 0.05 eV on a centre and 1 point on a share nine times in ten, but another choice of orbitals often changes a share by 10 to 60% of itself, and typically moves a centre by 0.1 eV, or by 0.3 for an early metal's d and 0.7 for a metal's p."}, "notes": ["Our DFT code projects the states on free atoms' orbitals, made orthogonal by Löwdin's method, and our own script averages over energy, so counts and shares are approximate.", "A shell's centre is the mean energy of the middle 80% of its filled states, over all its element's atoms, and its marks are the means around their 10% and 90% points. Its count includes its share of the bonds, so a formally empty shell has one too.", "r²SCAN puts Gd's filled 4f states about 3 eV too high, and its empty ones too low.", "Energies are from the Fermi level, and states are counted down to −12 eV, or −17 for Gd 5d. A shell may have gaps between its marks, so its centre is a mean and needn't be a level. Weight in a distant band can pull a mark far out, and the centre too.", "Densities of states are of both spins, and are converged to about 5%, except beside narrow peaks and in dips. Those at the Fermi level are averaged over about 0.1 eV, so beside a steep edge they take in its tail.", "The rest of the states lies in shells that aren't named, such as most elements' outer s, or in no orbital, as between the atoms. Most metals' empty p shells aren't projected on, so their neighbours' counts and shares take in part of that weight.", "The d shell of Gd is wide enough to take in part of the neighbours' states, so its weight in the filled states and at the Fermi level can be too high.", "These states are calculated without spin–orbit coupling, which would split Gd 4f.", "The remaining notes are on the crystal's structure and ground state.", "r²SCAN puts the magnetic metals Cr, Fe and Co too low in energy beside many of their compounds, so one that has been made can seem unstable, most of all where that element is among its competing phases.", "r²SCAN can give a metal moments that are too large, or that the real one lacks, and can choose the wrong order."], "structure": {"cell": {"a": 3.967, "b": 5.234, "c": 8.88}, "sites": [["Gd", "4i", 0, 0, 0.3016], ["Fe", "2b", 0, 0.5, 0.5], ["Co", "4g", 0, 0.262, 0]], "relaxed_in": "r²SCAN", "starting_structure": "a calculated one from the Alexandria database"}, "values": {"filled_shells": {"Gd 5d": {"electrons_per_atom": 2.4, "centre_eV": -2.07, "lower_mark_eV": -4.0, "upper_mark_eV": -0.4}, "Gd 4f": {"electrons_per_atom": 7.0, "centre_eV": -5.04, "lower_mark_eV": -5.1, "upper_mark_eV": -5.0}, "Fe 3d": {"electrons_per_atom": 6.7, "centre_eV": -2.56, "lower_mark_eV": -3.9, "upper_mark_eV": -0.7}, "Co 3d": {"electrons_per_atom": 7.8, "centre_eV": -2.13, "lower_mark_eV": -3.5, "upper_mark_eV": -0.8}}, "states_at_the_fermi_level_per_eV_per_atom": 0.71, "mean_states_per_eV_per_atom_in_ranges_from_the_fermi_level": {"−1.5 to 0 eV": 1.19, "−0.3 to 0 eV": 0.88, "0 to 0.3 eV": 0.66, "0 to 1.5 eV": 0.91}, "shares_at_the_fermi_level_percent": {"Co 3d": 34, "Gd 5d": 27, "Fe 3d": 18, "Gd 4f": 1, "the rest": 21}, "states_at_the_fermi_level_per_eV_per_atom_of_its_element": {"Gd 5d": 0.47, "Gd 4f": 0.014, "Fe 3d": 0.63, "Co 3d": 0.6}}, "ground_state": {"method": "r²SCAN", "program": "our DFT code", "energy_above_hull_meV_per_atom": 63, "magnetic_order": "ferrimagnetic"}, "notes_on_the_results": {"notes": ["Within 1.5 eV of the Fermi level the density of states, per eV and atom and averaged over about 0.1 eV, is highest (1.77) at −1.40 eV. Within 1.5 eV of the Fermi level it is lowest (0.63) at +0.10 eV."]}, "run_times": {"this_property": ["Our DFT code, r²SCAN single point with density of states (5 atoms, 10×10×10 k-mesh, 18×18×18 k-mesh for the density of states, spin-polarised): 74 s on 16 vCPUs (Intel Xeon)."]}}